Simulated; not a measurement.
{"formula": "SrRuO3", "space_group": "P6_3mc", "property": "altermagnetism and spin splitting", "method": {"name": "r²SCAN", "program": "dft", "known_error": "Its classing of a given order agreed with a second analysis for all 137 antiferromagnets in our tests, so it is as sure as the calculated order and structure."}, "notes": ["In the calculated order, spins are opposed in half of the Ru–Ru pairs at 2.56 Å. The real crystal's pattern can be another.", "The remaining notes are on the crystal's structure and ground state.", "r²SCAN can choose the wrong magnetic order, or give one to a crystal that really has none."], "caution": "The crystal's structure or ground state is in some doubt; see the notes after the results.", "values": {"is_altermagnet": false, "largest_spin_moment_within_a_sphere_μB": 0.68, "best_other_order_less_best_altermagnet_meV_per_magnetic_atom": -84}, "measured": ["Measured on SrRuO3 (perovskite, Pnma): ordered moment 1.4 μB (for Ru, neutron diffraction).", "Measured on SrRuO3 (Pnma): ordered moment 1.4 μB (for Ru, neutron powder diffraction)."], "structure": {"cell": {"a": 5.564, "c": 5.112}, "sites": [["Sr", "2b", "1/3", "2/3", 0], ["Ru", "2a", 0, 0, 0.1319], ["O", "6c", 0.1584, 0.8416, 0.3783]], "relaxed_in": "r²SCAN", "starting_structure": "a calculated one from the Alexandria database"}, "ground_state": {"method": "r²SCAN", "program": "dft", "energy_above_hull_meV_per_atom": 95, "magnetic_order": "antiferromagnetic"}, "notes_on_the_results": {"notes": ["It isn't an altermagnet, since a translation takes one spin's atoms to the other's, which makes the two spins' bands the same at every k-point. Of the orders that were searched, the best altermagnet lies 84 meV per Ru higher. That compares the best order of each sort on the structure and k-points of the search's rougher runs, and so leaves out what each gains by relaxing.", "The remaining notes are on the crystal's structure and ground state.", "The crystal lies 95 meV per atom above another structure of this formula, one from the Materials Project in space group Pnma.", "In its magnetic order, a distortion shifts atoms by up to 0.07 Å, which is averaged out in the structure that is given.", "Without a U, the gap in r²SCAN of a compound with moments on an open d shell can be several times too narrow.", "The ground state leaves out spin–orbit coupling, which is strong on Ru, and can change or remove the moments, and with them the order and any gap."]}}